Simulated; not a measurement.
{"formula": "Ga2TiO5", "space_group": "P2_1", "property": "dielectric response", "method": {"name": "r²SCAN perturbation theory, at 0 K", "program": "dft", "known_error": "In our tests against measurements, in r²SCAN, electronic permittivities under 5, in transition metals' compounds, were typically 10% off (4 crystals), and static ones under 20 were 4% off (85, mostly measured at room temperature)."}, "notes": ["The indices and the reflectance, at normal incidence, hold well below the gap and above the vibrations, and the polarisability is by Clausius and Mossotti's relation. A single permittivity is a mean over directions, and the single index and the reflectance follow from the mean electronic permittivity. The principal indices are listed lowest first, and the birefringence is their spread.", "Tensors have x along a and y in the plane of a and b, and a Born tensor is that of the atom at its site's listed position, with a row for each direction of the field. An element's sites are numbered in the structure's order.", "The listed frequencies are harmonic, at Γ and transverse, with each degenerate set given once. Stability away from Γ wasn't calculated.", "The static permittivity is for a cell that keeps its shape, so it leaves out any part from a piezoelectric strain.", "The remaining notes are on the crystal's structure and ground state.", "In a wide-gap oxide of Ti, V, Nb, Ta, Mo or W, the gap in r²SCAN is typically 0 to 15% below the measured edge of absorption, by our tests."], "caution": "Some of these results are doubtful; see the notes after them.", "structure": {"cell": {"a": 5.217, "b": 9.892, "c": 7.319, "beta": 110.52}, "sites": [["Ga", "2a", 0.1212, 0, 0.4047], ["Ga", "2a", 0.223, 0.3113, 0.9298], ["Ga", "2a", 0.223, 0.6852, 0.9313], ["Ga", "2a", 0.2285, 0.6831, 0.4321], ["Ti", "2a", 0.1407, 0.9992, 0.9091], ["Ti", "2a", 0.2408, 0.3109, 0.4349], ["O", "2a", 0.0151, 0.4988, 0.3729], ["O", "2a", 0.0124, 0.5014, 0.8841], ["O", "2a", 0.1115, 0.683, 0.1555], ["O", "2a", 0.1316, 0.3336, 0.6558], ["O", "2a", 0.1237, 0.3224, 0.1577], ["O", "2a", 0.1131, 0.6744, 0.6511], ["O", "2a", 0.3988, 0.1346, 0.4788], ["O", "2a", 0.4067, 0.1308, 0.9737], ["O", "2a", 0.4027, 0.8662, 0.972], ["O", "2a", 0.4024, 0.865, 0.4802]], "relaxed_in": "r²SCAN", "starting_structure": "a calculated one from the Materials Project"}, "values": {"static_permittivity": 18.4, "electronic_permittivity": 4.32, "ionic_permittivity": 14.0, "refractive_index": 2.08, "principal_refractive_indices": [2.065, 2.08, 2.088], "birefringence": 0.023, "reflectance_below_the_gap": 0.123, "electronic_polarisability_Å3_per_formula_unit": 11.1, "static_permittivity_tensor": [[13.7, 0, 0.1], [0, 28.5, 0], [0.1, 0, 12.8]], "electronic_permittivity_tensor": [[4.35, 0, 0.03], [0, 4.33, 0], [0.03, 0, 4.28]], "born_charges_e": [{"site": "Ga1", "mean": 3.59, "tensor": [[3.23, -0.16, -0.16], [0.21, 4.01, 0], [-0.33, -0.33, 3.53]]}, {"site": "Ga2", "mean": 3.62, "tensor": [[3.48, 0.04, -0.13], [0.11, 3.64, 0.18], [-0.22, 0.27, 3.75]]}, {"site": "Ga3", "mean": 3.43, "tensor": [[3.39, 0.01, 0.13], [-0.02, 3.6, -0.21], [0.17, -0.46, 3.31]]}, {"site": "Ga4", "mean": 3.23, "tensor": [[3.61, 0.38, 0.14], [0.43, 2.95, 0.36], [0.15, 0.55, 3.12]]}, {"site": "Ti1", "mean": 4.72, "tensor": [[4.53, 0.05, 0.16], [0.01, 5.32, 0.15], [0.29, 0.32, 4.31]]}, {"site": "Ti2", "mean": 4.72, "tensor": [[5.07, -0.3, 0.12], [-0.07, 4.24, -0.22], [0.18, -0.4, 4.85]]}, {"site": "O1", "mean": -2.37, "tensor": [[-1.46, 0.24, 0.07], [0.19, -2.49, 0.03], [0.09, 0.12, -3.15]]}, {"site": "O2", "mean": -2.39, "tensor": [[-2.12, 0.05, 0.97], [-0.02, -2.16, 0.09], [0.95, 0.05, -2.89]]}, {"site": "O3", "mean": -2.22, "tensor": [[-2.01, -0.28, 0.06], [-0.19, -2.12, -0.02], [0.17, -0.07, -2.53]]}, {"site": "O4", "mean": -2.47, "tensor": [[-2.42, 0.27, 1.0], [0.04, -1.82, -0.08], [1.0, -0.08, -3.18]]}, {"site": "O5", "mean": -2.41, "tensor": [[-1.71, 0.28, 0.08], [0.14, -2.03, 0.17], [0.09, 0.19, -3.5]]}, {"site": "O6", "mean": -2.21, "tensor": [[-2.23, 0.12, 0.23], [0.13, -1.96, 0], [0.15, -0.01, -2.43]]}, {"site": "O7", "mean": -2.13, "tensor": [[-2.25, 0.39, -0.44], [0.11, -2.88, 0.1], [-0.5, 0.25, -1.26]]}, {"site": "O8", "mean": -2.41, "tensor": [[-2.81, -1.08, -0.66], [-1.15, -3.1, -0.47], [-0.67, -0.48, -1.31]]}, {"site": "O9", "mean": -2.38, "tensor": [[-2.7, 0.98, -0.61], [1.13, -3.12, 0.46], [-0.69, 0.39, -1.33]]}, {"site": "O10", "mean": -2.32, "tensor": [[-3.59, 0.43, -0.95], [0.74, -2.08, 0.24], [-0.82, 0.14, -1.3]]}], "infrared_active_frequencies_cm-1": [76, 104, 111, 121, 123, 132, 138, 139, 144, 148, 153, 158, 167, 171, 187, 191, 196, 198, 201, 203, 206, 208, 217, 220, 221, 233, 246, 251, 260, 262, 271, 275, 282, 283, 289, 297, 298, 298, 314, 325, 328, 330, 336, 344, 346, 347, 354, 362, 364, 367, 373, 374, 379, 382, 398, 405, 414, 421, 425, 428, 447, 447, 452, 456, 461, 463, 473, 499, 512, 529, 535, 537, 553, 578, 620, 621, 642, 643, 658, 668, 683, 688, 710, 720, 721, 734, 753, 755, 777, 805, 810, 832, 843], "permittivity_that_each_adds": [0.65, 0.5, 0.23, 0.14, 0.02, 0.0, 0.29, 0.0, 0.01, 0.09, 0.04, 0.06, 0.52, 1.16, 0.0, 0.07, 0.11, 0.02, 0.17, 0.01, 0.27, 0.01, 0.01, 1.74, 0.01, 0.0, 0.06, 0.23, 0.08, 0.31, 0.6, 0.78, 0.3, 0.23, 0.12, 0.26, 0.0, 0.02, 0.2, 0.01, 0.33, 0.01, 0.08, 0.42, 0.0, 0.05, 0.05, 0.02, 0.06, 0.02, 0.01, 0.05, 0.0, 0.01, 0.08, 0.01, 0.3, 0.04, 0.01, 0.03, 0.31, 0.08, 0.0, 0.27, 0.16, 0.09, 0.05, 0.06, 0.06, 0.88, 0.45, 0.0, 0.0, 0.15, 0.02, 0.0, 0.08, 0.05, 0.02, 0.06, 0.08, 0.01, 0.01, 0.0, 0.0, 0.0, 0.0, 0.07, 0.12, 0.01, 0.0, 0.0, 0.0], "other_optical_frequencies_cm-1": [], "highest_polar_longitudinal_frequency_cm-1": 873}, "ground_state": {"method": "r²SCAN", "program": "dft", "energy_above_hull_meV_per_atom": 40, "magnetic_order": "none"}, "notes_on_the_results": {"notes": ["The k-mesh may be coarse for the vibrations. It wasn't refined further, since a small error in their forces would change the static permittivity by under 4%.", "Of the 14.0 that the ions add to the mean permittivity, 1.74 comes from the vibration at 220 cm⁻¹ (kinetic energy 48% O, 37% Ga and 14% Ti) and 1.16 from that at 171 cm⁻¹ (71% Ga and 23% O). The lowest vibration that adds 0.1 or more is at 76 cm⁻¹ (55% Ga and 40% O), and adds 0.65. The polar vibrations' mean frequency, weighted by what each adds and taken over inverse squares, is 190 cm⁻¹.", "The lowest optical vibration's kinetic energy is 55% Ga and 40% O, and the highest one's 95% O."]}, "run_times": {"this_property": ["r²SCAN DFPT Γ-point phonons, permittivity and Born charges with their ground state (32 atoms, 36 k-points, further k-points of its own for the field's response): 4.3 min on 16 vCPUs (Intel Xeon)."]}}